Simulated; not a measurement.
{"subject": "Diffusion of one Mn adatom on Re(0001)", "series": ["Adatoms on Re(0001), in which the adatom changes", "Mn adatoms on metals' close-packed faces, in which the substrate's metal changes"], "substrate": "The cell has Re₆₄ and one adatom, in 11.01 × 11.01 Å at 60°, and is 22.2 Å high. It was cut from the hcp crystal (a = 2.752 Å in r²SCAN+rVV10, and r²SCAN+rVV10's c/a of 1.618), with close-packed rows along x, and its lowest 32 atoms are held. The clean slab was relaxed in each semilocal method, also from one random shake, which found nothing lower by over 0.02 eV. No other reconstruction was tried, whatever the real face does.", "method": {"r²SCAN+rVV10": "Plane-wave PAW in the DFT code, with a cutoff of 510 eV (the middle of a smooth one), 3 × 3 k-points centred on Γ, Gaussian smearing of 0.15 eV extrapolated to zero, and a dipole correction. Spin is collinear, with a free moment. Each site and saddle is converged to 0.03 eV/Å on DFT's own forces, and each saddle's DFT curvature along its path is negative or nearly zero, unless a doubt says otherwise. Forces had an SCF tolerance of 1e-6 eV an atom, which is looser than the default. Each energy had the default, and the program's search for lower electronic states.", "PBEsol": "Converged in the same way at its own lattice constant (-0.0%), with a cutoff of 420 eV. Its points began at r²SCAN+rVV10's, and it had no search of its own for other sites or paths.", "RPBE": "Converged in the same way at its own lattice constant (+1.2%), with a cutoff of 420 eV. Its points began at r²SCAN+rVV10's, and it had no search of its own for other sites or paths.", "search": "The learned potential PET-OMat-S v1.0.0, corrected to this case's 16 r²SCAN+rVV10 points, proposed the structures. From 6 unlike places it found 2 sites and traced 2 paths between sites, and 4 exchanges with one surface atom, of which DFT followed the lowest if it came within about 0.6 eV of the hops. Every energy here is DFT's, but which sites a saddle joins, and the stability of each point in other directions, rest on that corrected potential. An exchange that DFT didn't follow can still end far below the adatom's lowest site.", "left_out": "The energies have no zero-point or thermal part, and no spin–orbit coupling. The cell is neutral, and the surface has no defects but those named."}, "known_errors": ["Against 87 measured barriers on flat faces, mostly of metals, r²SCAN+rVV10's median error is 26% (0.08 eV), more often too high than too low, which misses our mark of 20%. Between cases that share an adatom or a substrate and differ by over 0.1 eV, it has the right order in 169 of 186 pairs, with a mean error of 47% of the mean difference. The measurements have errors too, and those of different laboratories sometimes differ severalfold. On the 67 that all three have, the median errors are 25% in r²SCAN+rVV10, 26% in PBEsol and 19% in RPBE.", "Against 26 measured adsorption energies of metal atoms, nearly all on metals, r²SCAN+rVV10's median error is 26% (0.53 eV; always guessing the measured median gives 15%), and it binds too strongly in 21. That misses our mark of 10%.", "A harder search from other starts, begun on another potential, was made for 24 random cases of this sort. It changed none of 31 barriers by over 0.03 eV, and 2 more had a value in only one of the searches. Rearranged structures are only met by chance, and it met one over 0.1 eV below the usual search's lowest in 1 of those cases. In one its lowest site was 1.6 eV (20%) higher.", "In 15 random cases on flat metals, two more layers with a finer k-mesh and more vacuum changed barriers by a mean of 0.01 eV (2% of their mean size) and at most 0.03 eV, and adsorption energies by a mean of 0.04 eV (1% or less of their mean size) and at most 0.14 eV. In 1 case the larger cell gave no barrier. In one more the two cells' lowest sites were unlike structures, 2.8 eV apart.", "In 11 random cases on flat metals, a wider cell changed barriers by a mean of 0.01 eV (3% of their mean size) and at most 0.07 eV, and adsorption energies by a mean of 0.04 eV (1% of their mean size) and at most 0.11 eV. In one more the two cells' lowest sites were unlike structures, 1.1 eV apart."], "meanings": "An adsorption energy is from the clean slab and the free atom, and is negative where the atom binds. A barrier for hopping is the highest saddle on the lowest route that was found from the adatom's lowest site to a copy of it, less that site's energy. A structure counts as rearranged, and not as a site, if an atom of the slab has left its place, or if the adatom lies over 2 Å below where it would touch the slab from above (by covalent radii).", "energies_eV": {"barrier for hopping, in the easiest direction": {"r²SCAN+rVV10": 0.111, "PBEsol": 0.093, "RPBE": 0.092}, "adsorption energy": {"r²SCAN+rVV10": -3.494, "PBEsol": -3.754, "RPBE": -2.905}}, "agreement_between_methods": ["The barrier for hopping spans 0.019 eV among these 3 methods, or 19% of their mean size.", "The adsorption energy spans 0.849 eV among these 3 methods, or 25% of their mean size.", "They agree on the sign of each energy that more than one of them gives."], "rates_per_second": {"about": "At 25, 100, 250 and 400 °C, for crossing one copy of that saddle from the site that its barrier counts from, by transition-state theory with no tunnelling or recrossing. Every method takes r²SCAN+rVV10's prefactors, which treat the adatom alone, on a held slab, as a quantum harmonic oscillator. The prefactors haven't been checked against measurements, and an error of 0.1 eV in a barrier changes a rate 49-fold at 25 °C and 5.6-fold at 400 °C.", "hopping, in the easiest direction": {"prefactor": "1.8e12, 1.8e12, 1.8e12, 1.8e12 (from vibrations of 2.3, 2.4 and 5.8 THz at the site, and 3.1 and 5.8 THz across the saddle)", "note": "The barrier is under 3 kT from 100 °C in PBEsol and RPBE, and from 250 °C in r²SCAN+rVV10. The motion is then no longer by separate hops, and the rate is only a scale.", "r²SCAN+rVV10": "2.4e10, 5.7e10, 1.5e11, 2.6e11", "PBEsol": "4.8e10, 1.0e11, 2.3e11, 3.6e11", "RPBE": "5.0e10, 1.0e11, 2.3e11, 3.7e11", "fastest_over_slowest": "2.1, 1.8, 1.5, 1.4"}}, "routes_in_r²SCAN+rVV10": {"barrier for hopping, in the easiest direction": "Routes of this height span the whole plane. On the corrected potential one of them has 2 moves, of 1.6 and 1.6 Å, and advances by (1.4, 2.4) Å."}, "sites_and_saddles_in_r²SCAN+rVV10": {"lowest site": {"place": "an fcc hollow (above no atom of the second layer)", "nearest_neighbours_A": "2 Re at 2.63, 1 Re at 2.64", "height_over_the_clean_slab's_outermost_atom_A": 2.1, "most_displaced_atom_of_the_slab": "Re, by 0.06 Å", "adatom's_Bader_charge_e": 0.52, "adatom's_Hirshfeld_moment_muB": 4.54, "cell's_moment_muB": 5.02, "change_in_the_work_function_eV": -0.63, "atoms_around_the_adatom_A": "Mn 0.00 0.00 0.00; Re -1.42 0.82 -2.06; Re 0.00 -1.64 -2.06; Re 1.42 0.82 -2.06; Re -2.74 -1.58 -2.09; Re 0.00 3.16 -2.09; Re 2.74 -1.58 -2.09"}, "saddle of the hop": {"energy_over_the_lowest_site_eV": 0.111, "place": "0.2 Å from a bridge", "nearest_neighbours_A": "2 Re at 2.55, 1 Re at 2.98", "height_over_the_clean_slab's_outermost_atom_A": 2.12, "most_displaced_atom_of_the_slab": "Re, by 0.07 Å", "adatom's_Bader_charge_e": 0.52, "adatom's_Hirshfeld_moment_muB": 4.51, "cell's_moment_muB": 5.01, "change_in_the_work_function_eV": -0.65, "adatom's_rough_share_of_the_motion_along_the_path": 0.98, "atoms_around_the_adatom_A": "Mn 0.00 0.00 0.00; Re -0.92 -1.13 -2.09; Re 0.52 1.36 -2.09; Re 1.86 -1.07 -2.07; Re -2.25 1.30 -2.08; Re 0.49 -3.45 -2.11; Re 3.24 1.30 -2.10"}, "other site 1": {"energy_over_the_lowest_site_eV": 0.086, "place": "an hcp hollow (above an atom of the second layer)", "nearest_neighbours_A": "3 Re at 2.63", "height_over_the_clean_slab's_outermost_atom_A": 2.1, "most_displaced_atom_of_the_slab": "Re, by 0.05 Å", "adatom's_Bader_charge_e": 0.52, "adatom's_Hirshfeld_moment_muB": 4.47, "cell's_moment_muB": 5.0, "change_in_the_work_function_eV": -0.64, "atoms_around_the_adatom_A": "Mn 0.00 0.00 0.00; Re -1.41 -0.81 -2.06; Re 0.00 1.63 -2.06; Re 1.41 -0.81 -2.06; Re 0.00 -3.16 -2.08; Re -2.74 1.58 -2.08; Re 2.74 1.58 -2.08; Re 0.00 0.00 -4.14"}}, "clean_surface": {"work_function_eV": {"r²SCAN+rVV10": 5.11, "PBEsol": 5.07, "RPBE": 4.8}, "top_layer's_d_band_centre_from_the_Fermi_level_eV": {"r²SCAN+rVV10": {"Re": -0.39}}}, "free_atom": {"moment_muB": {"r²SCAN+rVV10": 5.0, "PBEsol": 5.0, "RPBE": 5.0}}, "run_times": ["r²SCAN+rVV10 relaxation of a bulk metal in the DFT code (2 atoms): 15 s on 8 vCPUs (AMD EPYC).", "r²SCAN+rVV10 relaxation of a clean slab (64 atoms): 492 s on 16 vCPUs (AMD EPYC).", "search for sites and paths on the learned potential PET-OMat-S v1.0.0 (65 atoms): 87 s on 8 vCPUs (AMD EPYC).", "r²SCAN+rVV10 single points that steer the search in the DFT code, 4 runs (65 atoms): 12 to 22 s each on one H100.", "search for sites and paths on the learned potential PET-OMat-S v1.0.0, corrected to the DFT points so far, 4 runs (65 atoms): 83 to 215 s each on 8 vCPUs (AMD EPYC, Intel Xeon).", "r²SCAN+rVV10 points that settle a minimum, and its search for lower states, in the DFT code, 2 runs (65 atoms): 59 to 70 s each on one H100.", "r²SCAN+rVV10 points that settle a saddle, and its search for lower states, in the DFT code (65 atoms): 62 s on one H100.", "r²SCAN+rVV10 single point of a clean slab, with the search for lower states, in the DFT code (64 atoms): 801 s on 16 vCPUs (Intel Xeon 6975P-C).", "r²SCAN+rVV10 states of a free atom in the DFT code (1 atoms): 39 s on 8 vCPUs (AMD EPYC).", "r²SCAN+rVV10 single points for the adatom's vibrations in the DFT code, 2 runs (65 atoms): 35 to 41 s each on one H100.", "PBEsol relaxation of a bulk metal in the DFT code (2 atoms): 9 s on 8 vCPUs (AMD EPYC).", "PBEsol relaxation of a clean slab, 2 runs (64 atoms): 19 to 189 s each on 16 vCPUs (AMD EPYC).", "PBEsol single point of a clean slab, with the search for lower states, in the DFT code (64 atoms): 184 s on 16 vCPUs (AMD EPYC).", "PBEsol states of a free atom in the DFT code (1 atoms): 10 s on 8 vCPUs (AMD EPYC).", "PBEsol points that settle a minimum, and its search for lower states, in the DFT code, 2 runs (65 atoms): 31 to 32 s each on one H100.", "PBEsol points that settle a saddle, and its search for lower states, in the DFT code (65 atoms): 38 s on one H100.", "RPBE relaxation of a bulk metal in the DFT code (2 atoms): 8 s on 8 vCPUs (AMD EPYC).", "RPBE relaxation of a clean slab, 2 runs (64 atoms): 14 to 177 s each on 16 vCPUs (AMD EPYC).", "RPBE single point of a clean slab, with the search for lower states, in the DFT code (64 atoms): 188 s on 16 vCPUs (AMD EPYC).", "RPBE states of a free atom in the DFT code (1 atoms): 13 s on 8 vCPUs (AMD EPYC).", "RPBE points that settle a minimum, and its search for lower states, in the DFT code, 2 runs (65 atoms): 25 to 30 s each on one H100.", "RPBE points that settle a saddle, and its search for lower states, in the DFT code (65 atoms): 33 s on one H100."]}